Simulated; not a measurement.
{"formula": "BaFeSi4O10", "space_group": "P4/ncc", "property": "the elastic constants, and the bulk, shear and Young's moduli", "method": {"name": "small strains, starting from the crystal as relaxed in r²SCAN", "program": "VASP 6.6.1", "run_in": "r²SCAN", "as_run": ["VASP strained the relaxed crystal, in r²SCAN."], "by_quantity": ["bulk modulus: r²SCAN, Hill's mean"], "in_general": "The cell is strained slightly along each independent direction, its atoms are relaxed, and the elastic constants are read from the stresses, in the ground state's own method and magnetic order. The moduli are Hill's means for a dense polycrystal at 0 K. They say how a perfect crystal gives at first, and nothing of when it yields or breaks. Our DFT code, VASP or ABINIT gives the forces and stresses, and our own scripts fit the constants to them. Outside our DFT code they also relax the atoms, and they correct VASP's stress for its cutoff."}, "notes": ["VASP strained the relaxed crystal, in r²SCAN."], "values": {"bulk_modulus_in_GPa": 89, "shear_modulus_in_GPa": 28, "Young's_modulus_in_GPa": 77}, "structure": {"origin_choice": 2, "cell": {"a": 7.527, "c": 16.245}, "sites": [["Ba", "4b", 0.75, 0.25, 0], ["Fe", "4c", 0.25, 0.25, 0.0924], ["Si", "16g", 0.0168, 0.0662, 0.3453], ["O", "8f", 0.5293, 0.4707, 0.25], ["O", "16g", 0.0025, 0.2203, 0.8629], ["O", "16g", 0.0246, 0.1146, 0.0908]], "relaxed_in": "r²SCAN", "starting_structure": "a measured one from the Crystallography Open Database"}, "notes_on_the_results": {"notes": ["Elastic constants in GPa (atoms relaxed under strains of about 1%, x along a and y in the plane of a and b): C₁₁ = 166, C₁₂ = 97.8, C₁₃ = 60.5, C₃₃ = 93.5, C₄₄ = 19.0, C₆₆ = 46.1.", "A polycrystal, by Hill's mean: bulk modulus 89.4 GPa, shear modulus 28.5 GPa, Young's modulus 77.2 GPa, Poisson's ratio 0.36."]}, "run_times": {"this_calculation": ["The learned potential PET-OMat, finite-difference Hessian to precondition DFT's relaxation, 5 runs (64 atoms): 11 to 18 s each on 4 vCPUs (Intel Xeon), summing to 75 s.", "VASP, r²SCAN relaxation in a fixed cell for the elastic constants, 5 runs (64 atoms, 32 k-points, spin-polarised): from 2.3 h (4 steps) to 8.2 h (9 steps) on 32 vCPUs, summing to 22 h.", "Together these used 712 vCPU-hours."]}}